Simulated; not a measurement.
{"material": "amorphous Hf₈₃Al₁₇ oxide", "family": "amorphous high-κ oxides", "design": {"base": "Hf", "second": "Al", "second_percent": 17, "third": null, "third_percent": 0, "fourth": null, "fourth_percent": 0, "nitrogen": 0}, "nominal_atomic_percent": {"Al": 5.83, "Hf": 28.47, "O": 65.69}, "method": "One cell of this glass, which learned potentials quenched from the melt and DFT then relaxed. One cell's values scatter about the glass's. Springs kept the hot anions from pairing. So fast a quench leaves more disorder than a real glass has, and the composition may really crystallise or unmix. VASP then calculated the cells in r²SCAN+rVV10 at one k-point, without spin. A cell counts as relaxed if no force is over 0.15 eV/Å. A learned potential proposes how the ions follow a strain or a field, and directions in which it slides are pinned. That can leave one cell's modulus a fifth too high. The moduli are Voigt's averages, an upper bound. Neighbours are counted within 1.32 times the cation's usual distance to its three nearest anions, and their means are over the cations. The mean bond length averages each kind of bond's median. The formation energy is from the elements' crystals and molecules, whose runs had their own cutoff and k-meshes, with no correction. The electrons' responses are plain r²SCAN's. The spectrum is of independent electrons on a finer mesh, with the empty bands raised by HSE06's shift. Tauc's line is fitted where α is 30,000 to 200,000 per cm, and no gap is given where it ends well below the cells' lowest transitions. The index is at 633 nm, from ε∞ in a finite field, with that spectrum's dispersion.", "check_against_measurements": {"summary": "Against measurements on dense films and bulk glasses of oxides and oxynitrides, this method's mean error, and its root-mean-square error in a change, were: density 1% low and 5% (45 cases); Young's modulus 18% low and 21% (29 cases); index 1% high and 3% (34 cases); dielectric constant κ 3% low and 37% (76 cases); Tauc gap 13% low and 23% (31 cases, and 1 with no value). Over amorphous materials of all sorts, they were 1% high and 2% for 50 bond lengths, and 1% high and 13% for 53 coordination numbers. No formation energy or thermal conductivity was compared.", "properties": {"density": {"bar": "met", "least_change_taken_as_resolved": "12%"}, "Young's modulus": {"bar": "missed, with an error in a change of 21% (23% among films), against a bar of 11% and 64% for predicting no change", "least_change_taken_as_resolved": "26%"}, "refractive index": {"bar": "missed, with an error in a change of 4.1% among films, against a bar of 3.5% and 19% for predicting no change", "least_change_taken_as_resolved": "7%"}, "dielectric constant κ": {"bar": "missed, with an error in a change of 37% (45% among films), against a bar of 15% and 90% for predicting no change", "least_change_taken_as_resolved": "57%"}, "Tauc gap": {"bar": "missed, with an error in a change of 23%, against a bar of 9% and 39% for predicting no change", "least_change_taken_as_resolved": "26%"}, "mean bond length": {"bar": "missed, with an error in a change of 2.7% among films, against a bar of 2% and 22% for predicting no change", "least_change_taken_as_resolved": "4%"}, "mean coordination number": {"bar": "missed, with an error in a change of 13% (15% among films), against a bar of 10% and 69% for predicting no change", "least_change_taken_as_resolved": "17%"}}}, "atoms_in_the_cell": {"Al": 6, "Hf": 29, "O": 67}, "density_g_per_cm3": 8.735, "youngs_modulus_gpa": 158.6, "mean_coordination": 6.086, "mean_bond_length_angstrom": 2.069, "formation_energy_ev_per_atom": -3.659, "static_dielectric_constant": 16.693, "refractive_index": 2.042, "tauc_gap_ev": 5.571, "bulk_modulus_gpa": 157.941, "shear_modulus_gpa": 59.506, "electronic_dielectric_constant": 4.059, "hse06_gap_between_levels_at_gamma_ev": 5.525, "failures": [], "structure_from_the_learned_potential": {"cubic_cell_side_angstrom": 10.7, "positions_angstrom": {"Al": [[7.505, 1.915, 3.294], [4.44, 4.057, 6.917], [3.503, 3.06, 3.978], [6.505, 8.959, 10.062], [6.748, 2.147, 7.863], [9.164, 10.162, 1.741]], "Hf": [[6.274, 5.155, 4.151], [4.307, 3.864, 9.855], [8.971, 10.557, 7.962], [0.781, 1.212, 10.533], [9.087, 3.153, 5.299], [3.421, 7.725, 4.149], [1.224, 7.325, 7.107], [0.609, 2.597, 2.769], [2.556, 10.567, 2.824], [5.83, 10.126, 2.377], [8.652, 7.776, 4.573], [4.4, 0.559, 10.018], [9.017, 7.343, 9.652], [8.74, 4.359, 1.697], [0.739, 4.942, 0.06], [0.347, 5.533, 4.366], [2.782, 8.369, 10.561], [1.514, 0.175, 7.938], [4.224, 8.747, 7.488], [9.123, 3.868, 8.56], [7.684, 1.664, 0.172], [0.153, 7.785, 1.764], [1.479, 3.413, 7.008], [0.218, 9.92, 5.043], [7.02, 10.448, 5.326], [4.019, 1.075, 6.045], [6.003, 6.667, 1.136], [6.651, 6.02, 7.328], [3.517, 5.236, 2.058]], "O": [[9.597, 6.0, 0.443], [7.673, 3.531, 7.106], [6.432, 0.067, 10.481], [9.448, 8.695, 0.712], [8.391, 1.206, 4.841], [5.329, 5.187, 5.92], [5.242, 2.407, 6.871], [1.904, 9.107, 4.132], [4.933, 6.554, 3.175], [6.461, 8.648, 1.201], [3.987, 7.16, 0.918], [3.403, 2.191, 10.353], [5.177, 4.843, 0.733], [8.48, 3.665, 10.501], [9.882, 9.404, 3.197], [4.721, 9.058, 9.628], [0.293, 4.666, 8.882], [7.248, 6.623, 5.376], [4.749, 4.057, 3.305], [3.108, 4.006, 8.131], [10.59, 10.516, 9.194], [7.205, 3.435, 4.326], [7.699, 0.386, 2.075], [8.045, 9.098, 9.08], [7.365, 5.698, 2.371], [9.607, 0.822, 0.672], [1.713, 9.106, 1.532], [4.986, 9.977, 5.904], [4.204, 0.072, 1.314], [1.265, 6.985, 0.255], [8.434, 5.806, 8.324], [3.264, 3.483, 5.649], [3.752, 0.127, 7.935], [1.658, 1.201, 1.628], [7.167, 2.826, 1.718], [0.281, 3.05, 0.623], [2.107, 1.465, 6.466], [1.175, 2.071, 8.744], [0.499, 3.427, 4.737], [2.145, 6.401, 3.247], [4.265, 9.309, 3.326], [7.084, 0.483, 7.25], [8.461, 1.723, 8.872], [5.878, 2.293, 9.497], [6.071, 0.873, 3.883], [2.665, 7.789, 8.597], [10.48, 7.651, 8.394], [6.906, 7.076, 10.088], [1.266, 5.446, 6.283], [2.337, 10.412, 9.954], [3.506, 1.309, 4.048], [5.444, 4.796, 8.374], [0.056, 4.709, 2.373], [8.725, 9.339, 5.96], [5.909, 7.796, 7.572], [0.812, 0.756, 3.892], [9.819, 6.85, 3.177], [2.379, 3.646, 2.787], [9.229, 5.125, 4.984], [3.38, 7.472, 6.087], [7.126, 8.996, 3.875], [10.157, 3.075, 7.017], [9.262, 2.754, 3.024], [10.663, 7.618, 5.411], [2.711, 4.741, 0.245], [1.608, 9.313, 6.659], [10.464, 0.335, 6.695]]}}, "structure_relaxed_by_dft": {"cubic_cell_side_angstrom": 10.681, "positions_angstrom": {"Al": [[7.493, 1.911, 3.293], [4.429, 4.05, 6.91], [3.507, 3.044, 3.953], [6.498, 8.94, 10.051], [6.741, 2.142, 7.857], [9.147, 10.144, 1.734]], "Hf": [[6.257, 5.147, 4.15], [4.287, 3.857, 9.836], [8.961, 10.529, 7.949], [0.803, 1.212, 10.505], [9.073, 3.138, 5.286], [3.408, 7.711, 4.147], [1.217, 7.305, 7.088], [0.607, 2.584, 2.75], [2.554, 10.546, 2.822], [5.817, 10.112, 2.374], [8.641, 7.748, 4.562], [4.396, 0.561, 9.989], [9.002, 7.333, 9.649], [8.714, 4.367, 1.711], [0.731, 4.936, 0.07], [0.356, 5.515, 4.35], [2.77, 8.357, 10.54], [1.51, 0.169, 7.916], [4.229, 8.728, 7.477], [9.114, 3.868, 8.548], [7.68, 1.673, 0.175], [0.166, 7.78, 1.778], [1.475, 3.392, 6.974], [0.206, 9.905, 5.036], [7.009, 10.413, 5.318], [4.02, 1.084, 6.031], [5.985, 6.658, 1.136], [6.648, 5.991, 7.316], [3.508, 5.228, 2.055]], "O": [[9.575, 5.989, 0.464], [7.65, 3.54, 7.102], [6.427, 0.069, 10.451], [9.432, 8.68, 0.709], [8.391, 1.185, 4.821], [5.307, 5.18, 5.912], [5.235, 2.406, 6.878], [1.884, 9.074, 4.114], [4.907, 6.536, 3.178], [6.453, 8.638, 1.201], [3.973, 7.153, 0.92], [3.369, 2.183, 10.326], [5.166, 4.84, 0.729], [8.477, 3.662, 10.494], [9.856, 9.375, 3.187], [4.715, 9.044, 9.611], [0.293, 4.683, 8.869], [7.239, 6.601, 5.382], [4.748, 4.044, 3.289], [3.091, 3.989, 8.113], [10.574, 10.499, 9.183], [7.185, 3.42, 4.328], [7.684, 0.394, 2.07], [8.029, 9.082, 9.07], [7.342, 5.71, 2.384], [9.6, 0.83, 0.68], [1.715, 9.101, 1.517], [4.979, 9.953, 5.891], [4.193, 0.072, 1.305], [1.253, 6.982, 0.247], [8.427, 5.797, 8.32], [3.278, 3.452, 5.629], [3.749, 0.125, 7.915], [1.667, 1.195, 1.623], [7.149, 2.833, 1.725], [0.298, 3.04, 0.619], [2.106, 1.449, 6.438], [1.158, 2.07, 8.709], [0.501, 3.411, 4.728], [2.121, 6.404, 3.226], [4.254, 9.287, 3.316], [7.081, 0.484, 7.234], [8.447, 1.724, 8.856], [5.865, 2.296, 9.488], [6.06, 0.874, 3.892], [2.647, 7.793, 8.575], [10.45, 7.66, 8.37], [6.896, 7.061, 10.074], [1.278, 5.426, 6.256], [2.334, 10.395, 9.923], [3.503, 1.297, 4.03], [5.424, 4.789, 8.366], [0.055, 4.692, 2.36], [8.718, 9.311, 5.951], [5.91, 7.775, 7.562], [0.812, 0.75, 3.883], [9.806, 6.827, 3.169], [2.367, 3.645, 2.787], [9.209, 5.108, 4.957], [3.365, 7.46, 6.082], [7.106, 8.967, 3.861], [10.138, 3.088, 7.0], [9.245, 2.749, 3.022], [10.644, 7.589, 5.4], [2.703, 4.744, 0.241], [1.583, 9.293, 6.629], [10.439, 0.353, 6.683]]}}, "run_times": ["melt and quench on the learned potential PET-MAD-S 1.6, 4 runs (99 to 102 atoms): 5,685 to 7,754 s each on 4 vCPUs (AMD EPYC).", "r²SCAN+rVV10 relaxation in VASP, 6 runs (99 to 102 atoms): 296 to 862 s each on 16 vCPUs (AMD EPYC, Intel Xeon).", "r²SCAN response to a field in VASP, 4 runs (99 to 102 atoms): 905 to 1,608 s each on 16 vCPUs (AMD EPYC, Intel Xeon).", "r²SCAN+rVV10 force constants in VASP, 4 runs (99 to 102 atoms): 499 to 977 s each on 16 vCPUs (AMD EPYC).", "r²SCAN+rVV10 elastic constants in VASP, 6 runs (99 to 102 atoms): 749 to 1,964 s each on 16 vCPUs (AMD EPYC, Intel Xeon).", "HSE06 levels in VASP, 4 runs (99 to 102 atoms): 165 to 291 s each on 16 vCPUs (AMD EPYC, Intel Xeon).", "r²SCAN optical spectrum in VASP, 4 runs (99 to 102 atoms): 588 to 995 s each on 16 vCPUs (AMD EPYC, Intel Xeon).", "melt and quench on the learned potential PET-MAD-S 1.6 (with VASP's single points, to correct its pressure), 2 runs (102 atoms): 5,303 to 6,461 s each on 4 vCPUs (Intel Xeon)."]}